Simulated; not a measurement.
{"property": "adsorption energy beyond DFT", "adsorbate": "AlCl3", "adsorbate_name": "aluminium trichloride", "adsorbate_formula": "AlCl3", "surface": "amorphous SiO₂ with 4.1 OH per nm²", "series": ["Adsorption of the methylaluminium chlorides on amorphous SiO₂ with 4.1 OH per nm², changing the number of Cl", "Adsorption of compounds of Al on amorphous SiO₂ with 4.1 OH per nm², changing the ligands", "Adsorption of the compounds MCl3 on amorphous SiO₂ with 4.1 OH per nm², changing the central atom M", "Adsorption of AlCl3 on hydroxylated amorphous oxides, changing the oxide", "Adsorption of AlCl3 on hydroxylated SiO₂, changing its form and face", "Adsorption of AlCl3 on the metals, nitrides and oxides that meet in selective deposition, changing the surface", "Adsorption of AlCl3 on amorphous SiO₂, changing how the surface is ended"], "definition": "The energy of the slab with one adsorbate, less those of the relaxed clean slab and the free adsorbate, so that a negative one means binding. It has no zero-point, thermal or spin–orbit term.", "slab": "The slab was cut from a glass that the learned potential PET-MAD-S 1.6 quenched from the melt, and that r²SCAN+rVV10 relaxed to zero stress. Its lower part is held, and the cut bonds there are capped with H or OH. That potential chose which silanols to condense, and annealed the top, and r²SCAN+rVV10 then chose among several forms. Its cell has 60 O, 29 Si and 12 H, and one adsorbate on one side, which is 0.69 per nm².", "structures": "A value beyond DFT is from single points on r²SCAN+rVV10's lattice and structures, and not at its own minimum. The structure with the adsorbate is the lowest found in which it stays whole, from poses that learned potentials proposed. Its Al is bonded to 1 O of the surface. It accepts 3 hydrogen bonds.", "methods": {"RPA": "Exact exchange and the RPA's correlation on PBEsol's orbitals, with PAW, cutoffs of 570 eV for the orbitals and 200 eV for the response, and the DFT code's own corrections for that cutoff and for the mesh. It takes the whole slab, without spin, in a cell 24 Å high, with the Γ point, and the free adsorbate in a box. rSE adds renormalised single excitations.", "CCSD(T)-corrected": "The slab's value in RPA+rSE, plus CCSD(T)'s less RPA+rSE's on the slab's atoms that lie round the adsorbate, which are cut alike from the clean slab. With H on their 11 cut bonds they make a cluster of 2 separate pieces, H10O7Si4 and H6O3Si2. CCSD(T) is MP2, extrapolated from triple- and quadruple-zeta sets with half of the counterpoise correction, plus its difference from MP2 in the smaller set, with frozen cores, frozen natural orbitals and a tolerance of 1 meV. The sets are correlation-consistent, with diffuse functions on Cl and O. The cluster's RPA is extrapolated like its MP2, and its functionals take the larger set.", "the functionals": "Plane-wave PAW DFT, with a dipole correction and Gaussian smearing of 0.01 eV, extrapolated to none. r²SCAN+rVV10 relaxed the slabs at a cutoff of 570 eV with the Γ point. rev-vdW-DF2, RPBE-D3, HSE06-D3 and ωB97M-V are self-consistent single points on those structures, at 510 eV (570 for ωB97M-V). D3 is the dftd3 library's, with zero damping for RPBE and Becke–Johnson damping for HSE06. The free adsorbate is in a box, at Γ. The DFT code's cutoffs are the middle of a smooth edge, and its single points have its search for lower electronic states. The slab's runs have no spin, and that with the adsorbate was tested for a magnetic state."}, "known_errors": {"beyond DFT": "This sort of face and adsorbate is unchecked against measurements. Against 14 measured energies of small molecules on hydroxylated silica, CCSD(T)-corrected erred by 0.43 eV (79%) on average, nearly all by binding too strongly, which missed our marks; r²SCAN+rVV10 erred by 0.51 eV (95%) in the same cases. All but one set a powder against the best site of one patch of glass, which is a hollow or a strained Si. In tests of convergence alone, a finer mesh or a higher response cutoff moved the RPA by 0.01 eV (1%) on average. A larger cluster moved the corrected value by 0.01 eV (1%). It also keeps the difference between RPA+rSE in plane waves and in Gaussians, which was 0.02 eV (2%) on average and 0.09 eV at most.", "the functionals": "Against 14 measured energies of small molecules on hydroxylated silica, r²SCAN+rVV10 failed our check. It missed them by 0.51 eV on average (95% of their mean), mostly binding too strongly, and changes between like cases by 0.30 eV (326%). The other methods' errors in the energies were 83% in rev-vdW-DF2, 78% in RPBE-D3, 101% in HSE06-D3 and 93% in ωB97M-V. All but one of those cases set a powder against the best site of a small patch of glass, which has deep hollows and strained Si. They leave out additions across a Si–O bond, by a rule made after the first results. On quartz, the one crystal, r²SCAN+rVV10's error was 5%. None of those adsorbates had Al or Cl. In 76 adsorptions of molecules on silicon and, less often, its oxide and nitride, mostly weak ones, the mean differences from our values corrected to CCSD(T) were 8% (0.05 eV) for r²SCAN+rVV10, 10% for rev-vdW-DF2, 12% for ωB97M-V, 15% for RPBE-D3 and 17% for HSE06-D3. In 70 random cases, two searches that were at least as thorough as this one differed by over 0.05 eV in five (by up to 1.2 eV, or about 50%), and in a sixth only one of them found a minimum with the molecule whole. So a lower structure is missed in a few per cent or more. In 25 cases, 1.3 to 2 times the area moved the energy by 0.02 eV on average (1%), and 0.19 at most. In 27 cases on nine crystalline faces, a slab half as thick again moved it by 0.01 eV on average (1%) and 0.08 at most, but on rutile TiO₂(110) the thickness moved it by up to 0.3 eV (12%). "}, "notes": ["This is one patch of 1.5 nm² of one glass, whose sites differ from each other and from other patches'. It has strained small rings, and hollows about 5 Å deep.", "The energies count from a single molecule, but its vapour can be largely dimers or larger clusters, from which it would bind less strongly.", "The energies here count from a higher, metastable form."], "adsorption_energy_eV": {"CCSD(T)-corrected": -1.72, "RPA+rSE": -1.71, "RPA": -1.62, "r²SCAN+rVV10": -1.85, "rev-vdW-DF2": -1.65, "RPBE-D3": -1.52, "HSE06-D3": -1.88, "ωB97M-V": -1.76}, "agreement": "All the methods agree on the sign.", "by_how_much_each_binds_more_than_that_CCSD(T)_value_percent": {"RPA+rSE": -1, "RPA": -6, "r²SCAN+rVV10": 8, "rev-vdW-DF2": -4, "RPBE-D3": -12, "HSE06-D3": 9, "ωB97M-V": 2}, "parts_of_RPA+rSE_eV": {"without_correlation": -1.07, "RPA_correlation": -0.55, "single_excitations": -0.09}, "the_cluster": {"adsorption_energy_on_it_alone_eV": {"r²SCAN+rVV10": -1.79, "ωB97M-V": -1.71, "Hartree–Fock": -1.1, "MP2": -1.73, "RPA": -1.56, "RPA+rSE": -1.68, "CCSD(T)": -1.69}, "the_slab's_CCSD(T)_value_with_r²SCAN+rVV10_in_place_of_RPA+rSE_eV": -1.76, "whole_counterpoise_correction_of_extrapolated_MP2_eV": 0.025, "largest_T1_diagnostic": 0.012, "structure": {"about": "In Å, with z along the outward normal. The cluster's last 11 H are its caps.", "adsorbate": ["Al 0.00 0.00 0.00", "Cl 2.12 0.39 0.01", "Cl -1.04 1.60 0.92", "Cl -0.47 -1.99 0.46"], "cluster": ["Si -0.45 -0.21 -5.84", "O -0.86 0.15 -4.31", "O 2.60 -0.84 -4.40", "Si -1.98 -3.36 -3.41", "O 1.63 4.19 -2.85", "Si 2.28 -2.01 -3.33", "Si 0.06 3.88 -3.05", "Si -0.61 -0.84 -3.03", "O -1.86 -1.84 -2.89", "O 0.69 -1.79 -2.99", "Si 3.18 3.78 -2.94", "O -0.76 -4.29 -2.86", "H 0.08 -3.85 -2.74", "O 3.19 -1.92 -2.02", "H 3.04 -1.23 -1.37", "O -0.42 2.62 -2.10", "H -0.77 2.88 -1.23", "O -0.50 0.21 -1.76", "H -0.48 1.23 -2.03", "O 3.51 2.44 -2.12", "H 3.06 2.17 -1.32", "H -1.46 -0.04 -6.91", "H 0.86 0.46 -6.06", "H -0.16 -1.67 -5.77", "H 2.47 -0.53 -5.29", "H -2.03 -3.37 -4.90", "H -3.26 -3.93 -2.90", "H 2.49 -3.37 -3.89", "H -0.14 3.46 -4.46", "H -0.80 4.98 -2.55", "H 3.56 3.50 -4.34", "H 3.97 4.95 -2.47"]}}, "run_times": ["r²SCAN+rVV10 and ωB97M-V on capped clusters or the free adsorbate, in a quadruple-zeta basis, in the DFT code (36 atoms): 8 s on one H200.", "r²SCAN+rVV10 and ωB97M-V on capped clusters or the free adsorbate, in a quadruple-zeta basis, in the DFT code (4 atoms): 3 s on 16 vCPUs (AMD EPYC).", "MP2 on capped clusters or the adsorbate, in triple- and quadruple-zeta bases, in the DFT code (36 atoms): 112 s on one H200.", "MP2 on capped clusters or the adsorbate, in triple- and quadruple-zeta bases, in the DFT code (4 atoms): 4 s on 16 vCPUs (AMD EPYC).", "the RPA on PBEsol's orbitals, for capped clusters or the adsorbate, in triple- and quadruple-zeta bases, in the DFT code (36 atoms): 77 s on one H200.", "the RPA on PBEsol's orbitals, for capped clusters or the adsorbate, in triple- and quadruple-zeta bases, in the DFT code (4 atoms): 5 s on 16 vCPUs (AMD EPYC).", "CCSD(T) on capped clusters or the free adsorbate, in a triple-zeta basis, in the DFT code (36 atoms): 31 s on one H200.", "CCSD(T) on capped clusters or the free adsorbate, in a triple-zeta basis, in the DFT code (4 atoms): 4 s on 16 vCPUs (AMD EPYC).", "the RPA on PBEsol's orbitals, in the DFT code, 2 runs (101 to 105 atoms): 69 to 87 s each on one H200.", "the RPA on PBEsol's orbitals, for the free adsorbate, in the DFT code (4 atoms): 21 s on one H100."]}